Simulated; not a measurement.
{"series": "infrared bands: on Si(100)-(2×1), with one H on each dimer atom: a precursor of Mo binds at Si–H and loses Cl as HCl", "what_changes": "the rest of the precursor", "about": "These values are gathered from the members' own records, and the series may have further members that aren't given here. A pair of members is compared in the methods that have both. The methods disagree on it if two put it in opposite orders, each by more than any stated margin, and it's otherwise too close to tell if one is within that margin. Signs are counted likewise. A percentage is null where the mean size is within the margin. Agreement between methods doesn't show that they're right.", "quantities": [{"quantity": "the harmonic wavenumber of the highest heavy-atom stretch of Hal on M, after the step, in cm⁻¹", "methods_and_checks": ["Plane-wave PAW DFT on slabs in VASP 6.6.1, with each method's force constants at its own minimum, for the atoms around the named group alone. In the quantity's name, M stands for an added group's central atom, A for one of the face's own atoms other than C, N, O or a chalcogen, and Hal for a halogen. A mean is over r²SCAN+rVV10's modes of that motion, by our code's assignment, whatever their phase or intensity, so neither it nor a highest mode need be where a member's band peaks. The other methods' modes are matched to those. Anharmonicity, which these values lack, lowers a stretch of H by about 4%, or more if it's hydrogen-bonded. Against 31 measured bands of groups on semiconductors, r²SCAN+rVV10's wavenumbers (with anharmonicity for stretches of H, and otherwise harmonic) are a median 0.6% off, or 12 cm⁻¹, with 12 too high. 30 are within 6%, and the worst is 7% off. Of 23 differences of 20 cm⁻¹ or more between like bands, 23 have the right sign, and their median error is 30%. That passed our marks, which were a median of 2.5%, nine in ten within 6%, four signs in five, and differences to 50%."], "members": [{"member": "MoCl₅", "note": "Here it's the highest heavy-atom stretch of Cl on Mo.", "r²SCAN+rVV10": 422.0, "rev-vdW-DF2": 408.0, "PBEsol": 436.0}, {"member": "MoOCl₄", "note": "Here it's the highest heavy-atom stretch of Cl on Mo.", "r²SCAN+rVV10": 395.0, "rev-vdW-DF2": 387.0, "PBEsol": 398.0}, {"member": "MoO₂Cl₂", "note": "Here it's the highest heavy-atom stretch of Cl on Mo.", "r²SCAN+rVV10": 437.0, "rev-vdW-DF2": 424.0, "PBEsol": 435.0}], "agreement": {"margin": 10.0, "all methods": {"on_each_member's_sign": {"agree": 3, "disagree": 0}, "on_each_pair's_order": {"agree": 2, "disagree": 0, "too_close_to_tell": 1}}, "rev-vdW-DF2 against r²SCAN+rVV10": {"on_each_member's_sign": {"agree": 3, "disagree": 0}, "on_each_pair's_order": {"agree": 3, "disagree": 0}, "mean_difference": -11.7, "mean_absolute_difference_as_percent_of_the_mean_size": 2.8, "mean_absolute_difference_in_changes_between_members_as_percent_of_their_mean_size": 14.3}, "PBEsol against r²SCAN+rVV10": {"on_each_member's_sign": {"agree": 3, "disagree": 0}, "on_each_pair's_order": {"agree": 2, "disagree": 0, "too_close_to_tell": 1}, "mean_difference": 5.0, "mean_absolute_difference_as_percent_of_the_mean_size": 1.5, "mean_absolute_difference_in_changes_between_members_as_percent_of_their_mean_size": 38.1}}}, {"quantity": "the harmonic wavenumber of the highest heavy-atom stretch of O on M, after the step, in cm⁻¹", "methods_and_checks": ["Plane-wave PAW DFT on slabs in VASP 6.6.1, with each method's force constants at its own minimum, for the atoms around the named group alone. In the quantity's name, M stands for an added group's central atom, A for one of the face's own atoms other than C, N, O or a chalcogen, and Hal for a halogen. A mean is over r²SCAN+rVV10's modes of that motion, by our code's assignment, whatever their phase or intensity, so neither it nor a highest mode need be where a member's band peaks. The other methods' modes are matched to those. Anharmonicity, which these values lack, lowers a stretch of H by about 4%, or more if it's hydrogen-bonded. Against 31 measured bands of groups on semiconductors, r²SCAN+rVV10's wavenumbers (with anharmonicity for stretches of H, and otherwise harmonic) are a median 0.6% off, or 12 cm⁻¹, with 12 too high. 30 are within 6%, and the worst is 7% off. Of 23 differences of 20 cm⁻¹ or more between like bands, 23 have the right sign, and their median error is 30%. That passed our marks, which were a median of 2.5%, nine in ten within 6%, four signs in five, and differences to 50%."], "members": [{"member": "MoOCl₄", "note": "Here it's the highest heavy-atom stretch of O on Mo.", "r²SCAN+rVV10": 1014.0, "rev-vdW-DF2": 981.0, "PBEsol": 1001.0}, {"member": "MoO₂Cl₂", "note": "Here it's the highest heavy-atom stretch of O on Mo.", "r²SCAN+rVV10": 1009.0, "rev-vdW-DF2": 975.0, "PBEsol": 994.0}], "agreement": {"margin": 10.0, "all methods": {"on_each_member's_sign": {"agree": 2, "disagree": 0}, "on_each_pair's_order": {"agree": 0, "disagree": 0, "too_close_to_tell": 1}}, "rev-vdW-DF2 against r²SCAN+rVV10": {"on_each_member's_sign": {"agree": 2, "disagree": 0}, "on_each_pair's_order": {"agree": 0, "disagree": 0, "too_close_to_tell": 1}, "mean_difference": -33.5, "mean_absolute_difference_as_percent_of_the_mean_size": 3.3, "mean_absolute_difference_in_changes_between_members_as_percent_of_their_mean_size": null}, "PBEsol against r²SCAN+rVV10": {"on_each_member's_sign": {"agree": 2, "disagree": 0}, "on_each_pair's_order": {"agree": 0, "disagree": 0, "too_close_to_tell": 1}, "mean_difference": -14.0, "mean_absolute_difference_as_percent_of_the_mean_size": 1.4, "mean_absolute_difference_in_changes_between_members_as_percent_of_their_mean_size": null}}}]}